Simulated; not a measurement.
{"formula": "LaMgCo", "space_group": "Cmcm", "property": "magnetic ground state among collinear orders", "method": {"name": "r²SCAN", "program": "dft", "known_error": "On metals of V to Ni other than oxides and halides in our tests, it told rightly whether a magnet has a net moment or is an antiferromagnet in 82 of 96, made strong magnets' net moments 14% too large on average, and gave moments to 13 of 22 that have no magnetic order. Its competing phases and elements may have used any of our builds. Put on one zero, their energies agreed within 0.13 meV per atom in nine of ten, but about one magnetic run in fifty ended in another state."}, "notes": ["The moments are spins alone, and a site's is that within a sphere whose radius is about 0.4 of its atom's shortest bond.", "r²SCAN puts the magnetic metals Cr, Fe and Co too low in energy beside many of their compounds, so one that has been made can seem unstable, most of all where that element is among its competing phases.", "Plain r²SCAN's moments in the antiferromagnetic metals that we tested were about right where the measured ones are large, but 1 to 2 μB too high where those are about 2 μB or less. Plain r²SCAN also gives moments, small or large, to many metals that have no magnetic order."], "caution": "Some of these results are doubtful; see the notes after them.", "values": {"magnetic_order": "antiferromagnetic", "kind_of_order_is_decided_in_this_method": true, "net_moment_μB_per_formula_unit": 0.0, "site_moments_μB": {"Mg": [0.04, -0.04], "Co": [1.57, -1.57]}, "list_of_orders": [{"order": "the ground state's order (spins opposed in none of the Co–Co pairs at 2.26 Å, all at 4.19 Å and half at 8.31 Å)", "energy_meV_per_magnetic_atom": -35}, {"order": "spins opposed in none of the Co–Co pairs at 2.26 Å, none at 4.19 Å and all at 8.31 Å", "energy_meV_per_magnetic_atom": -6.9}, {"order": "parallel spins", "energy_meV_per_magnetic_atom": 0}, {"order": "spins opposed in half of the Co–Co pairs at 2.26 Å, none at 4.19 Å and half at 8.31 Å (1.2 μB on Co)", "energy_meV_per_magnetic_atom": 134}, {"order": "spins opposed in all of the Co–Co pairs at 2.26 Å, none at 4.19 Å and all at 8.31 Å (0.7 μB on Co)", "energy_meV_per_magnetic_atom": 201}]}, "structure": {"cell": {"a": 4.186, "b": 17.817, "c": 3.924}, "sites": [["La", "4c", 0, 0.0928, 0.25], ["Mg", "4c", 0, 0.2942, 0.25], ["Co", "4c", 0, 0.4686, 0.25]], "relaxed_in": "r²SCAN", "starting_structure": "a calculated one from the Alexandria database"}, "ground_state": {"method": "r²SCAN", "program": "dft", "energy_above_hull_meV_per_atom": 77}, "notes_on_the_results": {"notes": ["By their coarse meshes of k-points, the list's energies can be several meV off.", "Spins are parallel out to 3.92 Å, and opposed in all of the Co–Co pairs at 4.19 Å and in all at 4.76 Å. The spins form alternating (110) layers, 4.1 Å apart.", "This is the lowest state found from nine collinear starts. The list's distances and energies, per Co, are from rougher runs with fewer k-points, on the structure relaxed from parallel spins. With the two compared states relaxed and with the full k-points, this state lies 37 meV per Co below parallel spins. The list leaves out further states, from +154 up."]}}